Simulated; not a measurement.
{"material": "amorphous Ge₄₈Te₅₂", "family": "selector and phase-change alloys", "design": {"base": "Te", "second": "Ge", "second_percent": 48, "third": null, "third_percent": 0, "fourth": null, "fourth_percent": 0}, "nominal_atomic_percent": {"Ge": 48.0, "Te": 52.0}, "method": "One cell of this glass, which learned potentials quenched from the melt and DFT then relaxed. One cell's values scatter about the glass's. The melts were cooled under a load, which was chosen to bring six trial glasses near their measured densities. So fast a quench leaves more disorder than a real glass has, and the composition may really crystallise or unmix. The cells were relaxed in r²SCAN+rVV10 at one k-point, without spin, first by VASP and then more tightly by our DFT code, which moved this cell's atoms by up to 0.26 Å. The density, the neighbours, the spectrum and HSE06's levels are our DFT code's, of the cells as it left them. The moduli, the formation energy and any dielectric constant are VASP's, of the cells as VASP had left them. A cell counts as relaxed if no force is over 0.15 eV/Å. A learned potential proposes how the ions follow a strain or a field, and directions in which it slides are pinned. That can leave one cell's modulus a fifth too high. The moduli are Voigt's averages, an upper bound. Neighbours are counted within 0.4 Å of the sum of their covalent radii but not across four-membered rings, and their means are over the atoms. The mean bond length averages each kind of bond's median. The formation energy is from the elements' crystals and molecules, whose runs had their own cutoff and k-meshes, with no correction. The electrons' responses are plain r²SCAN's. The spectrum is our DFT code's, of independent electrons on a 2×2×2 mesh, with the empty bands raised by HSE06's shift. Tauc's line is fitted where α is 100,000 to 400,000 per cm. The index is at 1550 nm, from that spectrum alone. The index leaves out the defects' absorption, below the Tauc gap or under 0.25 eV in r²SCAN. A nearly gapless cell's index can be a fifth from the others'. In plain r²SCAN this cell's gap is 0.29 eV at Γ, but 0.09 eV on the spectrum's mesh, so a gap at Γ overstates its band gap.", "check_against_measurements": {"summary": "Against measurements on chalcogenide films and glasses, this method's mean error, and its root-mean-square error in a change, were: density 3% low and 4% (32 cases, and 1 with no value); Young's modulus 14% low and 20% (32 cases); index 7% high and 11% (18 cases); dielectric constant κ 4% high and 24% (8 cases, and 2 with no value); Tauc gap 22% low and 29% (27 cases). Over amorphous materials of all sorts, they were 1% high and 2% for 50 bond lengths, and 1% high and 13% for 53 coordination numbers. Between like materials the Tauc gap did no better than predicting no change. There were too few cases to judge dielectric constant κ. No formation energy or thermal conductivity was compared. The check didn't have our DFT code's relaxation, spectra and levels, so the errors with those are untested.", "properties": {"density": {"bar": "met", "least_change_taken_as_resolved": "10%"}, "Young's modulus": {"bar": "missed, with an error in a change of 20%, against a bar of 13% and 44% for predicting no change", "least_change_taken_as_resolved": "22%"}, "refractive index": {"bar": "missed, with an error in a change of 11%, against a bar of 3.5% and 22% for predicting no change", "least_change_taken_as_resolved": "13%"}, "mean bond length": {"bar": "missed, with an error in a change of 2.7% among films, against a bar of 2% and 22% for predicting no change", "least_change_taken_as_resolved": "4%"}, "mean coordination number": {"bar": "missed, with an error in a change of 13% (15% among films), against a bar of 10% and 69% for predicting no change", "least_change_taken_as_resolved": "17%"}}, "failed": {"Tauc gap, between like materials": "an error in a change of 29%, against a bar of 9% and 24% for predicting no change"}}, "atoms_in_the_cell": {"Ge": 48, "Te": 52}, "density_g_per_cm3": 5.559, "youngs_modulus_gpa": null, "mean_coordination": 2.94, "mean_bond_length_angstrom": 2.718, "formation_energy_ev_per_atom": 0.073, "refractive_index": 4.63, "bulk_modulus_gpa": null, "shear_modulus_gpa": null, "hse06_gap_between_levels_at_gamma_ev": 0.422, "failures": ["It gave no response to a field. As VASP had left it, its gap in r²SCAN is under 0.25 eV, which is too narrow for a finite field."], "structure_from_the_learned_potential": {"cubic_cell_side_angstrom": 14.329, "positions_angstrom": {"Ge": [[9.128, 12.358, 6.743], [1.959, 3.741, 5.194], [12.38, 9.841, 13.097], [8.874, 1.296, 4.258], [0.468, 11.247, 3.655], [1.063, 10.887, 1.218], [7.942, 9.678, 8.779], [5.26, 7.259, 3.174], [3.421, 1.178, 1.714], [4.709, 11.37, 11.675], [6.56, 1.177, 5.359], [4.054, 4.997, 14.294], [11.71, 3.224, 6.409], [6.771, 0.225, 12.904], [8.021, 0.557, 9.252], [5.594, 7.536, 12.093], [9.727, 8.002, 5.337], [7.087, 3.669, 1.969], [7.703, 11.263, 1.072], [3.82, 5.603, 8.114], [2.592, 11.971, 4.793], [14.243, 0.811, 10.46], [3.898, 11.354, 8.186], [8.305, 12.664, 12.338], [10.72, 0.394, 9.394], [7.312, 6.292, 9.127], [11.659, 9.532, 5.565], [1.83, 5.804, 0.845], [11.201, 11.492, 4.218], [6.848, 3.464, 11.17], [0.038, 6.824, 7.951], [10.902, 4.496, 2.872], [13.965, 2.841, 9.052], [6.229, 11.179, 4.839], [0.859, 10.732, 11.137], [11.695, 6.37, 0.654], [0.007, 11.374, 7.238], [10.214, 1.732, 0.37], [9.843, 5.99, 6.796], [14.166, 2.587, 1.971], [6.056, 3.136, 6.823], [0.732, 6.949, 12.978], [9.496, 9.476, 1.341], [4.38, 2.776, 11.115], [11.968, 12.447, 12.104], [3.447, 10.145, 0.677], [4.098, 1.017, 4.997], [2.018, 0.096, 13.875]], "Te": [[12.993, 5.178, 13.001], [0.89, 4.936, 9.774], [9.63, 4.463, 0.443], [3.718, 5.591, 11.735], [9.728, 7.586, 9.039], [10.553, 0.288, 6.636], [13.283, 13.099, 9.186], [5.664, 0.16, 10.468], [1.756, 9.778, 8.788], [9.101, 7.372, 2.902], [11.78, 1.835, 2.793], [12.484, 5.86, 6.142], [2.984, 9.338, 12.444], [9.789, 12.024, 10.296], [11.772, 10.656, 1.89], [3.895, 9.914, 5.795], [7.927, 3.214, 8.647], [6.714, 13.568, 7.179], [0.828, 2.717, 13.908], [8.611, 4.051, 4.313], [6.123, 6.412, 0.766], [7.071, 10.328, 12.811], [5.53, 8.377, 9.4], [2.418, 13.398, 6.976], [12.384, 0.912, 12.251], [2.28, 0.145, 11.205], [4.324, 12.735, 13.974], [13.486, 8.594, 11.056], [4.57, 3.22, 3.307], [1.253, 0.929, 3.333], [3.668, 2.834, 7.86], [14.2, 12.906, 0.069], [13.178, 13.079, 4.679], [5.94, 5.663, 6.271], [14.275, 2.188, 6.539], [2.074, 6.319, 6.177], [0.381, 4.937, 2.984], [14.108, 8.953, 4.789], [10.133, 12.844, 14.174], [7.468, 9.095, 6.141], [8.785, 1.879, 12.027], [2.717, 7.826, 2.366], [7.877, 1.012, 1.672], [14.0, 8.59, 0.638], [8.83, 12.457, 3.988], [11.916, 10.16, 8.011], [10.221, 8.21, 13.452], [7.817, 5.794, 11.818], [5.057, 2.603, 13.835], [11.431, 3.325, 9.15], [5.863, 9.856, 2.518], [4.377, 13.254, 3.229]]}}, "structure_relaxed_by_dft": {"cubic_cell_side_angstrom": 14.46, "positions_angstrom": {"Ge": [[9.212, 12.406, 6.909], [1.998, 3.684, 5.027], [12.56, 9.831, 13.186], [9.072, 1.518, 4.464], [0.562, 11.233, 3.632], [1.032, 10.919, 1.168], [8.074, 10.42, 8.391], [5.365, 7.252, 3.091], [3.327, 1.291, 1.749], [4.711, 11.305, 11.815], [6.705, 1.324, 5.431], [4.043, 4.903, 0.01], [11.619, 3.095, 6.575], [6.94, 0.215, 13.22], [8.07, 0.342, 9.325], [5.397, 7.58, 12.222], [9.752, 8.102, 5.27], [7.083, 3.735, 1.996], [7.584, 11.329, 0.993], [3.5, 5.519, 8.534], [2.691, 12.186, 4.697], [0.033, 0.633, 10.467], [3.882, 11.623, 8.191], [8.403, 12.68, 12.55], [10.627, 0.231, 9.874], [7.287, 6.994, 9.263], [11.784, 9.535, 5.431], [1.785, 5.93, 0.804], [11.381, 11.534, 4.116], [7.074, 3.442, 11.135], [0.086, 6.86, 7.752], [10.945, 4.839, 2.899], [14.116, 2.712, 9.017], [6.272, 11.287, 4.779], [0.931, 10.986, 11.104], [11.748, 6.451, 0.409], [0.123, 11.407, 7.305], [10.331, 1.972, 0.487], [9.812, 6.17, 6.921], [14.258, 2.698, 1.936], [6.161, 3.177, 7.09], [0.608, 7.063, 12.745], [9.431, 9.552, 1.24], [4.597, 2.712, 11.307], [12.072, 12.456, 12.593], [3.408, 10.213, 0.619], [4.249, 1.141, 5.059], [1.983, 0.184, 14.15]], "Te": [[12.895, 5.411, 12.752], [0.842, 4.971, 9.715], [9.621, 4.635, 0.458], [3.724, 5.434, 11.866], [9.682, 8.199, 8.915], [10.961, 14.319, 7.204], [13.678, 12.762, 9.537], [5.849, 0.015, 10.738], [1.903, 9.832, 8.843], [9.079, 7.458, 2.828], [11.896, 2.166, 2.895], [12.457, 5.791, 6.263], [3.061, 9.201, 12.635], [10.076, 12.008, 10.614], [11.807, 10.555, 1.778], [3.941, 10.143, 5.848], [8.197, 2.946, 8.71], [6.804, 13.718, 7.183], [0.681, 2.651, 13.954], [8.692, 4.224, 4.381], [6.088, 6.508, 0.605], [7.11, 10.307, 12.907], [5.269, 8.625, 9.57], [2.35, 13.608, 6.858], [12.573, 0.745, 12.273], [2.359, 0.148, 11.498], [4.251, 12.678, 14.161], [13.62, 8.832, 11.002], [4.59, 3.445, 3.508], [1.152, 0.977, 3.307], [3.852, 2.788, 8.31], [14.305, 13.023, 0.182], [13.381, 13.108, 4.513], [6.217, 5.812, 7.016], [14.223, 2.168, 6.479], [2.287, 6.218, 6.167], [0.468, 5.003, 2.998], [14.201, 8.872, 4.604], [10.234, 12.999, 0.019], [7.438, 9.205, 6.06], [8.904, 1.954, 12.348], [2.77, 7.861, 2.44], [8.094, 1.128, 1.904], [14.228, 8.547, 0.545], [9.042, 12.585, 4.18], [12.087, 10.247, 7.87], [10.266, 8.384, 13.425], [7.958, 5.859, 11.58], [5.255, 2.52, 14.15], [11.581, 3.204, 9.362], [5.741, 9.941, 2.511], [4.503, 13.63, 3.165]]}}, "structure_as_vasp_had_left_it": {"cubic_cell_side_angstrom": 14.477, "positions_angstrom": {"Ge": [[9.253, 12.395, 6.949], [1.975, 3.677, 4.99], [12.579, 9.862, 13.199], [9.08, 1.529, 4.469], [0.554, 11.251, 3.65], [1.046, 10.949, 1.183], [7.96, 10.25, 8.536], [5.398, 7.294, 3.081], [3.344, 1.279, 1.751], [4.74, 11.33, 11.828], [6.708, 1.331, 5.447], [4.048, 4.933, 14.455], [11.613, 3.038, 6.568], [6.928, 0.223, 13.246], [8.098, 0.355, 9.33], [5.47, 7.596, 12.292], [9.762, 8.104, 5.279], [7.074, 3.746, 1.982], [7.623, 11.386, 1.017], [3.433, 5.513, 8.554], [2.686, 12.187, 4.724], [0.029, 0.609, 10.466], [3.868, 11.602, 8.211], [8.403, 12.716, 12.566], [10.671, 0.261, 9.842], [7.308, 6.89, 9.292], [11.785, 9.549, 5.441], [1.799, 5.981, 0.79], [11.379, 11.558, 4.132], [7.078, 3.42, 11.175], [0.051, 6.865, 7.723], [10.961, 4.865, 2.901], [14.132, 2.689, 9.005], [6.297, 11.319, 4.818], [0.937, 10.98, 11.117], [11.754, 6.488, 0.437], [0.1, 11.391, 7.317], [10.34, 1.986, 0.485], [9.798, 6.12, 6.873], [14.271, 2.716, 1.902], [6.162, 3.183, 7.111], [0.635, 7.098, 12.782], [9.457, 9.594, 1.25], [4.585, 2.725, 11.317], [12.037, 12.467, 12.56], [3.43, 10.244, 0.631], [4.249, 1.137, 5.069], [1.989, 0.192, 14.146]], "Te": [[12.943, 5.421, 12.824], [0.818, 4.966, 9.715], [9.633, 4.653, 0.453], [3.757, 5.471, 11.84], [9.683, 8.089, 8.948], [10.989, 14.38, 7.171], [13.677, 12.747, 9.56], [5.865, 0.019, 10.744], [1.897, 9.802, 8.859], [9.082, 7.49, 2.826], [11.916, 2.19, 2.897], [12.461, 5.765, 6.228], [3.099, 9.216, 12.654], [10.047, 12.043, 10.6], [11.84, 10.595, 1.787], [3.945, 10.138, 5.855], [8.205, 2.971, 8.728], [6.824, 13.744, 7.195], [0.681, 2.659, 13.931], [8.698, 4.245, 4.377], [6.11, 6.535, 0.584], [7.128, 10.337, 12.949], [5.465, 8.741, 9.564], [2.349, 13.606, 6.891], [12.594, 0.73, 12.286], [2.366, 0.142, 11.487], [4.267, 12.721, 14.167], [13.631, 8.834, 11.019], [4.582, 3.44, 3.503], [1.137, 0.98, 3.27], [3.846, 2.798, 8.341], [14.338, 13.031, 0.141], [13.394, 13.113, 4.587], [6.221, 5.814, 7.001], [14.24, 2.152, 6.463], [2.271, 6.208, 6.158], [0.461, 5.026, 2.966], [14.21, 8.881, 4.614], [10.24, 13.028, 0.015], [7.449, 9.204, 6.076], [8.925, 1.94, 12.367], [2.789, 7.893, 2.447], [8.092, 1.148, 1.902], [14.255, 8.578, 0.556], [9.054, 12.642, 4.18], [12.068, 10.225, 7.895], [10.272, 8.422, 13.443], [7.958, 5.833, 11.661], [5.261, 2.541, 14.171], [11.597, 3.208, 9.366], [5.762, 9.99, 2.527], [4.495, 13.626, 3.184]]}}, "notes_on_the_results": {"why_null": "Values of youngs_modulus_gpa, bulk_modulus_gpa and shear_modulus_gpa that aren't known to be sound are left out."}, "run_times": ["melt and quench on a learned NEP in LAMMPS, and an anneal on PET-MAD-S 1.6, 6 runs (100 atoms): 941 to 1,327 s each on 4 vCPUs (AMD EPYC).", "r²SCAN+rVV10 relaxation in our DFT code, 6 runs (100 atoms): 84 to 244 s each on 8 vCPUs (AMD EPYC).", "r²SCAN optical spectrum and HSE06 levels in our DFT code, 6 runs (100 atoms): 118 to 364 s each on 16 vCPUs (AMD EPYC, Intel Xeon)."]}